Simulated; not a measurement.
{"formula": "LaCu10Ag", "space_group": "Pmmm", "property": "optical response and colour of a metal", "method": {"name": "r²SCAN", "program": "dft", "known_error": "In our tests on 21 metals, its reflectance near 633 nm missed the measured one by 4 percentage points in the median, but by 19 to 28 in copper, TiN and AuAl₂, and in an earlier test by 38 in VN."}, "notes": ["The spectrum is that of independent particles, without local fields or spin–orbit coupling. The free electrons' damping isn't calculated, but taken as 0.1 eV. The transitions between bands are smeared by 0.1 eV, and their lifetimes, which would smooth peaks and dips, are left out.", "A reflectance is a flat surface's at normal incidence, and the colour is that of its mirror reflection in daylight. They and ε are means over polarisations. The film is free-standing and has that mean ε, and the sunlight is AM1.5G. The sphere is far smaller than the wavelength, and a value for a range is a mean over photon energy.", "r²SCAN puts the filled d bands of Cu too high, so any transitions from them begin too low, in a true metal by some tenths of an eV. r²SCAN misplaces the f levels of La, so the transitions from or to them are unreliable.", "The lowest plasmon is taken as the first energy at which ε₁ rises through zero with an ε₂ under 2, or under 5 if that zero is sharp. The strongest peak of energy loss can lie far higher. Over 8 eV ε₁ often grazes zero, so the plasmon can be many eV wide, and another zero could have counted. Its energy hasn't been tested against measurement."], "structure": {"cell": {"a": 4.077, "b": 4.948, "c": 8.571}, "sites": [["La", "1a", 0, 0, 0], ["Cu", "1d", 0.5, 0, 0.5], ["Cu", "1f", 0.5, 0.5, 0], ["Cu", "2q", 0, 0, 0.348], ["Cu", "2r", 0, 0.5, 0.191], ["Cu", "4v", 0.5, 0.2516, 0.2571], ["Ag", "1g", 0, 0.5, 0.5]], "relaxed_in": "r²SCAN", "starting_structure": "a calculated one from the Alexandria database"}, "values": {"unscreened_plasma_energy_of_free_electrons_eV": 4.16, "least_unscreened_plasma_energy_over_polarisations_eV": 3.49, "polarisation_of_plasmon_and_onset": "along a", "lowest_plasmon_eV": 8.08, "interband_onset_eV": null, "reflectance_percent": {"450 nm": 53, "550 nm": 59, "633 nm": 65, "650 nm": 66}, "permittivity_at_633_nm": {"ε1": -9.7, "ε2": 15}, "interband_ε2": {"0.5 eV": 118, "0.75 eV": 76, "1 eV": 40, "1.25 eV": 32, "1.5 eV": 23, "2 eV": 14, "3 eV": 11, "5 eV": 5.3}, "plasmonic_quality_−ε1/ε2_at_633_nm": 0.65, "colour_CIELAB": {"L*": 81, "a*": 3, "b*": 6, "C*": 7}, "sunlight_absorbed_by_an_opaque_piece_percent": 32, "daylight_through_a_10_nm_film_percent": 31, "width_of_hyperbolic_range_eV": 0.0, "absorption_of_a_small_sphere_in_water_um2_per_um3": {"400 to 700 nm": 20, "700 to 1350 nm": 4.0}, "mean_interband_ε2_from_800_to_2500_nm": 54}, "ground_state": {"method": "r²SCAN", "program": "dft", "energy_above_hull_meV_per_atom": 75, "magnetic_order": "none"}, "notes_on_the_results": {"notes": ["The free electrons' plasma energy is 4.16 eV (5.1 along a, 3.7 along b and 3.5 along c). The plasmon is given for light polarised along a, where the crystal conducts best. With the transitions between bands, the lowest plasmon lies at 8.08 eV, where that polarisation's ε₁ rises through zero and ε₂, with the free electrons' part, is 1.9.", "For light polarised along a, the ε₂ of the transitions between bands is already over 1 at 0.3 eV, the lowest energy that is looked at, so no onset is given. A clear window, in which it stays under 1 just above the plasmon, is looked for only where the plasmon lies under 5 eV.", "At 633 nm, depending on the polarisation, it reflects 67% along a, 64% along b and 64% along c, a contrast of 3 points.", "The absorption of a small sphere of it in water has no strong, clear peak between 0.5 and 5 eV, but rises to 95 μm² per μm³ by 5 eV. The sphere's plasmon needs ε₁ near −3.5 and a small ε₂."]}, "run_times": {"this_property": ["r²SCAN single point with independent-particle optics (12 atoms, 336 k-points, 168-point k-mesh for the optics, 179 bands, k·p interpolation between the k-points): 3.8 min on 4 vCPUs (Intel Xeon)."]}}